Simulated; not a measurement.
{"formula": "NaBa4Sb3O12", "space_group": "Im-3m", "property": "point defect", "of": {"defect": "K on Ba's site"}, "method": {"name": "r²SCAN supercell at one k-point, searched from several starting structures in PBEsol, relaxed in VASP, given its energies by single points in our DFT code, corrected for its size, and set against HSE06's band edges", "program": "VASP 6.6.1 for the supercells' structures, with our DFT code for their energies, our DFT code for the band edges and the permittivity, and pydefect 0.10.1 for the correction", "known_error": "Twenty-four acceptors' levels were 0.26 eV from measured ones on average, and mostly too deep, and localised holes were up to 0.8 eV too deep; formation energies were 0.5 eV off for Schottky and Frenkel pairs, nearly all in halides, and a like calculation of neutral oxygen vacancies was 0.8 eV off. All those tests but the oxygen vacancies' had VASP's energies for the supercells, and not our DFT code's. The cells weren't relaxed again in our DFT code, which would usually change the energies only slightly. A capture's relaxation and emission peak are more sensitive to that."}, "notes": ["Charges from +1 to −1 were calculated, in a supercell of 80 atoms whose images lie 11.7 Å apart. There, at one mean-value k-point, away from Γ, VASP relaxed ten defect structures with PBEsol, and then, with r²SCAN, the best at each charge that the defect held. A relaxation stops, often at its first step in the second functional, once it is predicted to gain under 4 meV more in the first or 8 meV in the second, and that gain is counted. One that runs out of steps may have up to 50 meV left. The size correction (after Kumagai and Oba) uses a static permittivity of 23.", "The remaining notes are on the crystal's structure and ground state.", "The gap in r²SCAN is typically 20 to 30% too narrow, by our tests."], "caution": "Some of these results are doubtful; see the notes after them.", "values": {"host_band_gap_eV": 3.58, "stable_charges": [0, -1], "further_charges_may_be_stable": true, "transition_levels": [{"charges": "0/-1", "above_valence_band_eV": 0.73, "below_conduction_band_eV": 2.85, "kind": "hole localised at the defect"}], "formation_energy_with_fermi_level_at_valence_band_top_eV": {"+1": null, "0": 1.79, "-1": 2.52}, "formation_energy_with_fermi_level_in_mid_gap_eV": 0.73, "growth_for_these_energies": {"favours_the_defect": "most", "chemical_potentials_from_elements_at_0_K_eV": {"K": -1.95, "Ba": -5.25}, "in_equilibrium_with": ["O₂ gas at 1000 K and 1 bar", "solid KSbO₃ from the Materials Project", "solid Na₃SbO₄ from the Materials Project", "solid KBaSbO₄ (structure by analogy)"]}, "unpaired_electrons": {"0": 1, "-1": 0}, "capture_of_a_carrier": {"charge_before": 0, "captures": "electron", "zero_phonon_line_eV": 2.85, "relaxation_energy_eV": 0.98, "mean_phonon_energy_meV": 57, "huang_rhys_factor": 17.3, "classical_barrier_to_nonradiative_capture_eV": 0.89, "emission_peak_if_radiative_eV": 1.87, "emission_width_at_300_K_eV": 0.62}}, "structure": {"cell": {"a": 8.3}, "sites": [["Na", "2a", 0, 0, 0], ["Ba", "8c", 0.25, 0.25, 0.25], ["Sb", "6b", 0, 0.5, 0.5], ["O", "12d", 0.25, 0, 0.5], ["O", "12e", 0.2724, 0, 0]], "relaxed_in": "r²SCAN", "starting_structure": "a measured one from the Crystallography Open Database"}, "ground_state": {"method": "r²SCAN", "program": "our DFT code", "energy_above_hull_meV_per_atom": 0, "magnetic_order": "none"}, "notes_on_the_results": {"notes": ["Aligned by the mean electrostatic potential, HSE06's valence-band top lies 0.83 eV below r²SCAN's, and its conduction-band bottom 0.29 eV above r²SCAN's, whose gap is 2.46 eV with the supercell's settings. These values leave out spin–orbit coupling, which hardly changes the ground state's gap. Unless it is said below, a deep level stays put while those edges move, so its depth changes by that edge's shift.", "The formation energies and levels are from single points in our DFT code with r²SCAN, at the same k-point, on the structures that VASP relaxed: the perfect cell's and the defect's at charges of +1 and −1, and also as the trapped hole distorts it. The elements' energies are our DFT code's too, as the chemical potentials are. The structures, the spins, the orbitals that decide which states count and the relaxation that follows a capture are VASP's. So are r²SCAN's own gap and band edges above, and the energy by which the perfect crystal traps a carrier, which therefore compares only roughly with the energies here.", "At the level (0/−1) the hole is localised on a single O (one with 3 Ba, 1 K, 1 Na and 1 Sb neighbours). Its energy is taken from the orbital that it empties, in the distorted cell with that orbital filled, since r²SCAN would spread it out, and moves with the valence-band top from r²SCAN to HSE06. It isn't known whether the defect can turn positive, since no starting structure put a second hole into the first one's distortion.", "At a charge of −1, it has 12 O at 2.96 to 3.01 Å, 2 Na at 3.56 Å and 6 Sb at 3.58 Å, where Ba had 12 O at 2.94 Å, 2 Na at 3.59 Å and 6 Sb at 3.59 Å. At a charge of 0 the defect has the localised hole. 72% of its orbital is on one O. The O's bond to Sb, of 1.89 Å, lengthens by 0.08 Å, its bond to Na, of 2.24 Å, lengthens by 0.05 Å, its 3 bonds to Ba, of 2.89 to 2.93 Å, lengthen by between 0.07 and 0.19 Å, and its bond to K, of 2.99 Å, hardly changes.", "At a charge of +1 it or the atoms near it can rearrange, but the best such structure that was found didn't come out stable: it has 11 O at 2.51 to 3.11 Å, where Ba had 12 O at 2.94 Å (of which 1 O is now 3.35 Å away), and one O atom has moved 1.4 Å off its site, and two O have formed a bond of 1.54 Å.", "At a charge of 0 the defect can capture an electron from the conduction-band bottom, which frees 2.85 eV. The atoms then move, by 2.3 amu^½ Å in mass-weighted distance, and give 0.98 eV to phonons, so the emission peaks at 1.87 eV. Of that relaxation, 0.36 eV is the correction for the cell's size, mostly for the ions' polarisation beyond it. The motion and its forces are only those within the cell. By the forces that set off that motion, the phonons' mean energy is 57 meV, and so the Huang–Rhys factor is 17. That makes the band 0.56 eV wide at half its height in the cold, and 0.62 eV at 300 K. The two states' parabolas cross 0.89 eV up, which is the classical barrier to capture without light. Any error in HSE06's gap passes into these energies. Stiff modes rule the phonons' mean energy, so the Huang–Rhys factor is a lower bound. In our tests in GaN, this method's emission peaks were 0.15 to 0.9 eV too low.", "By this method a hole also traps itself in the perfect crystal, by 0.47 eV, so no more than the rest of its depth binds it to the defect.", "O₂ is taken as no richer than at 1000 K and 1 bar, and all else is at 0 K. With the Fermi level less than 1.06 eV below the conduction-band bottom its energy is below zero, so it would form until it had pushed the Fermi level back.", "Only the nearest neighbours are listed, so longer bonds may be left out. HSE06 often makes so wide a gap too narrow, by a few tenths of an eV or, in the widest, by over 2 eV, so levels may lie further from one edge or both than is given, and one just inside the true gap may be missed. The edges' error also passes into the formation energies of charged states, and of those with a shallow or localised carrier.", "With two or more holes, this defect may have a lower structure than the search found, since the atoms around it can then bond or move in more ways than were tried. So the values that this is likeliest to change aren't given, and the others are for the structures that were found."]}, "run_times": {"this_property": ["Our DFT code, r²SCAN single point (20 atoms, 32 k-points): 13 s on 4 vCPUs (Intel Xeon).", "Our DFT code, HSE06 single point (20 atoms, 32 k-points): 36 s on 16 vCPUs (Intel Xeon).", "Our DFT code, r²SCAN single point with band energies (20 atoms, 4×4×4 k-mesh, bands at 4 k-points): 13 s on 4 vCPUs (Intel Xeon).", "Our DFT code, r²SCAN DFPT Γ-point phonons, permittivity and Born charges with their ground state (20 atoms, 4×4×4 k-mesh, further k-points of its own for the field's response): 60 s on 16 vCPUs (Intel Xeon).", "pydefect, finite-size charge corrections, 17 runs: 2 to 3 s each on 4 vCPUs, summing to 37 s.", "Our DFT code, r²SCAN single point, 4 runs (80 atoms, 1 k-point): from 23 s to 54 s (charged cell) on 4 vCPUs (Intel Xeon), summing to 3.0 min.", "Our DFT code, r²SCAN single point with band energies (20 atoms, 4×4×4 k-mesh, bands at 14 k-points): 11 s on 4 vCPUs (Intel Xeon).", "Its runs, timed or not, include those on the perfect crystal, and any on an element, but not those behind its hull of competing phases."]}}